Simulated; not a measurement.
{"subject": "GaSb with O on 1.56% of the Sb sites (2.7×10²⁰ cm⁻³)", "series": ["Dopants on 1.56% of the Sb sites of GaSb (2.7×10²⁰ cm⁻³)", "O on Sb in GaSb"], "host": {"name": "GaSb", "space_group": "F-43m", "conventional_vectors_ang": {"a": [0.0, 0.0, -6.105], "b": [0.0, 6.105, 0.0], "c": [6.105, 0.0, 0.0]}, "about": "Its lattice was relaxed beforehand in our DFT code, with r²SCAN+rVV10.", "conduction_edge_at": "Γ", "valence_edge_at": "Γ"}, "cell": {"about": "One neutral dopant in a periodic cell with the undoped lattice, so the dopants form an ordered array, all of them substitutional, with no pairs, clusters or compensating defects. It doesn't show whether so much can be dissolved, or how much of it would be active in a real sample. In particular, one neutral dopant can't form a negative DX centre by taking another's electron.", "formula": "Ga64Sb63O", "nearest_dopants_apart_ang": 17.3, "vectors_ang": [[0.0, 12.209, 12.209], [12.209, 0.0, 12.209], [12.209, 12.209, 0.0]]}, "structure": {"method": "r²SCAN in VASP 6.6.1 (our patched build), on a k-mesh of 3×3×3, through Γ, with our own optimiser. PBEsol first relaxed 6 starts with no symmetry in a cell of 64 atoms: the dopant on its site, with its neighbours moved out or in, with a bond broken in either of two ways, and shaken. r²SCAN then relaxed the lowest few there, each with the symmetry that it nearly had, and the best once more with no symmetry and a bond stretched. The lowest, and up to three others that might be lower at this concentration, were then relaxed in this cell. A form with less symmetry is taken only if it's lower by about 0.03 eV. In r²SCAN, a dopant whose valence differs from the replaced atom's began with a moment, and unless one is given lost it, or was lower without it. A hybrid's own relaxation, which wasn't run, might trap a carrier that this leaves free.", "site": "Sb site, beside 4 Ga", "point_group": "3m", "keeps_the_site's_symmetry": false, "dopant's_move_ang": 0.54, "bonds_ang": ["Ga 2.010", "Ga 2.010", "Ga 2.010", "Ga 3.420"], "the_replaced_atom's_bonds_ang": ["Ga 2.643", "Ga 2.643", "Ga 2.643", "Ga 2.643"], "atoms_near_the_dopant_ang": ["O 0.000 0.000 0.000", "Ga -1.441 -0.990 -0.990", "Ga 0.990 1.441 -0.990", "Ga 0.990 -0.990 1.441", "Ga -1.975 1.975 1.975", "Sb -0.277 -2.702 -2.702", "Sb 2.702 0.277 -2.702", "Sb 2.702 -2.702 0.277", "Sb 2.629 3.232 0.294", "Sb -3.232 -2.629 0.295", "Sb 2.629 0.294 3.232", "Sb -0.294 -2.629 3.232", "Sb -3.232 0.294 -2.629", "Sb -0.295 3.232 -2.629"], "other_forms": [{"energy_over_it_eV": 0.12, "site": "Sb site, beside 4 Ga", "point_group": "-43m", "keeps_the_site's_symmetry": true, "dopant's_move_ang": 0.0, "bonds_ang": ["Ga 2.183", "Ga 2.183", "Ga 2.183", "Ga 2.183"]}], "notes": ["Another site or form lies close, and the other methods might prefer it."]}, "lattice_strain": {"method": "r²SCAN in VASP 6.6.1 (our patched build): the doped cell's stress, less the undoped cell's and corrected for the plane waves' cutoff and the forces left on its atoms, over the host's stiffness. This is the strain that would free the cell, to first order, averaged over the dopant's orientations. It includes the free carriers' own effect. The bands below are at the undoped lattice, and the gap's further change is the undoped host's under this strain, in r²SCAN.", "known_error": "Against measured lattices, for 17 dopants in Si, Ge, diamond, GaAs, GaSb and two oxides, the median error in the strain over the dopants' density was 0.25 Å³, or 9%, with every sign right, which passed our check. In those oxides, Nb's in SrTiO₃ was 1% too large, and Sn's in In₂O₃ 37% too small. It has no layered host.", "mean_linear_strain_percent": -0.221, "linear_strain_over_the_dopants'_density_ang3": -8.05, "gap's_further_change_eV": 0.051}, "bands": {"method": "Each method is a self-consistent run in VASP 6.6.1 (our patched build) on the structure above, with a Gaussian smearing of 0.08 eV and no spin–orbit coupling. Our own script unfolds its orbitals by projecting them on the host's Bloch states. A doped cell's band edge is where most of the weight of the host's edge state has gone, so the dopant's own states may lie in the gap beyond it. Where the dopant splits degenerate states, an edge or valley is the mean of those that fold onto one k-point of the cell. Changes are from the same cell with no dopant, and an edge's own shift is against the mean potential at the cores of the host's atoms beyond the dopant's neighbours. A share on an atom is that of the weight within all the atoms' spheres. Carriers count as free where over half of their orbital (or 35%, if that gives a whole number of them) lies on the host's few states nearest the edge, or nearly all on its nearest dozen, and the edge itself holds some. Two filled orbitals that share one such state evenly count as one. The plane waves reach 430 eV, with the PAW files Ga_d_GW, O_GW and Sb_GW. Levels are from the doped cell's valence edge, and their ranges are over the k-points that were run. The dopant's own are the states with over a quarter of their weight on it, within the energies that were looked at. For these levels, an edge that isn't well defined is taken as the undoped cell's, aligned by the potential at the cores, or, in a cell with no free carriers or partly filled band, as its lowest empty level, if that is higher.", "known_error": "Which of a dopant's carriers are bound, and its own levels, weren't checked against measurements, and one dopant in a cell can't be a mixture of charge states. Mo on 6.25% of In₂O₃'s In sites has no free electrons here in HSE06, though measured Mo-doped films have 2 to 5×10²⁰ cm⁻³. In our tests on F in ZnO and Al in Si, a cutoff of 620 eV with finer grids moved the meta-GGAs' change of gap, Fermi level and mass by at most 1%. For Al in 54 atoms of Si, a finer k-mesh moved HSE06's by 3%, 1% and under 1%. The array's shape matters. For 147 dopants in two shapes of cell, scaled to one concentration, r²SCAN's change of gap differed by a median of 0.012 eV (28% of it), and for one in ten by over 0.04 eV, or more than its own size. ", "r²SCAN, a meta-GGA": {"k_mesh": "3×3×3, through Γ", "spin": "It was run without spin.", "outcome": "It gives no free carriers to the host's bands. The Fermi level lies in a partly filled band of the dopant's own making.", "conduction_edge": {"note": "It isn't well defined, since the dopant spreads its weight over levels that lie well apart.", "split_between": [{"shift_eV": -0.786, "weight_percent": 22}, {"shift_eV": 0.08, "weight_percent": 63}, {"shift_eV": 0.383, "weight_percent": 9}]}, "valence_edge": {"shift_eV": -0.05, "weight_kept_percent": 91, "on_the_dopant_percent": 0.4}, "next_valleys": [{"band": "conduction", "at": "L", "from_the_edge_when_undoped_eV": 0.194, "change_eV": null}, {"band": "conduction", "at": "0.81 of the way from Γ to X", "from_the_edge_when_undoped_eV": 0.558, "change_eV": null}], "impurity_bands_in_the_gap": [{"mean_eV": 0.37, "range_eV": [0.0, 0.53], "filled_percent": 50, "on_the_dopant_percent": 5, "on_its_neighbours_percent": 25, "can_hold_electrons": 2}], "energies_looked_at_eV": [-1.2, 2.4]}, "TASK, a meta-GGA made for band gaps": {"k_mesh": "3×3×3, through Γ", "spin": "It was run without spin.", "outcome": "It gives no free carriers to the host's bands. The Fermi level lies in a partly filled band of the dopant's own making.", "conduction_edge": {"note": "It isn't well defined, since the dopant spreads its weight over levels that lie well apart.", "split_between": [{"shift_eV": -0.865, "weight_percent": 22}, {"shift_eV": 0.068, "weight_percent": 56}, {"shift_eV": 0.147, "weight_percent": 8}, {"shift_eV": 0.38, "weight_percent": 8}]}, "valence_edge": {"shift_eV": -0.054, "weight_kept_percent": 92, "on_the_dopant_percent": 0.4}, "next_valleys": [{"band": "conduction", "at": "L", "from_the_edge_when_undoped_eV": 0.217, "change_eV": null}, {"band": "conduction", "at": "0.81 of the way from Γ to X", "from_the_edge_when_undoped_eV": 0.67, "change_eV": null}], "impurity_bands_in_the_gap": [{"mean_eV": 0.66, "range_eV": [0.09, 0.82], "filled_percent": 50, "on_the_dopant_percent": 4, "on_its_neighbours_percent": 28, "can_hold_electrons": 2}], "energies_looked_at_eV": [-1.2, 2.8]}, "LAK, a meta-GGA made for gaps and bonding": {"k_mesh": "3×3×3, through Γ", "spin": "It was run without spin.", "outcome": "It gives no free carriers to the host's bands. The Fermi level lies in a partly filled band of the dopant's own making.", "conduction_edge": {"note": "It isn't well defined, since the dopant spreads its weight over levels that lie well apart.", "split_between": [{"shift_eV": -0.889, "weight_percent": 18}, {"shift_eV": 0.048, "weight_percent": 56}, {"shift_eV": 0.101, "weight_percent": 7}, {"shift_eV": 0.318, "weight_percent": 12}]}, "valence_edge": {"shift_eV": -0.047, "weight_kept_percent": 91, "on_the_dopant_percent": 0.4}, "next_valleys": [{"band": "conduction", "at": "L", "from_the_edge_when_undoped_eV": 0.129, "change_eV": null}, {"band": "conduction", "at": "0.81 of the way from Γ to X", "from_the_edge_when_undoped_eV": 0.464, "change_eV": null}], "impurity_bands_in_the_gap": [{"mean_eV": 0.47, "range_eV": [0.0, 0.61], "filled_percent": 50, "on_the_dopant_percent": 5, "on_its_neighbours_percent": 27, "can_hold_electrons": 2}], "energies_looked_at_eV": [-1.2, 2.5]}, "no_result": {"HSE06": "It wasn't run in this cell."}}, "run_times": ["PBEsol relaxation of a doped cell in VASP, 6 runs (64 atoms): 152 to 383 s each on 16 vCPUs (AMD EPYC).", "r²SCAN relaxation of a doped cell in VASP, 7 runs (64 to 128 atoms): 1,405 to 14,512 s each on 32 vCPUs (AMD EPYC, Intel Xeon).", "r²SCAN bands of the doped cell in VASP (128 atoms): 9,504 s on 32 vCPUs (Intel Xeon).", "r²SCAN bands of the undoped cell in VASP (128 atoms): 4,865 s on 32 vCPUs (AMD EPYC).", "TASK bands of the doped cell in VASP (128 atoms): 7,104 s on 32 vCPUs (AMD EPYC).", "TASK bands of the undoped cell in VASP (128 atoms): 8,725 s on 32 vCPUs (AMD EPYC).", "LAK bands of the doped cell in VASP (128 atoms): 5,642 s on 32 vCPUs (AMD EPYC).", "LAK bands of the undoped cell in VASP (128 atoms): 3,931 s on 32 vCPUs (Intel Xeon).", "r²SCAN stress of the doped cell in VASP (128 atoms): 10,468 s on 60 vCPUs (AMD EPYC).", "r²SCAN stress of the undoped cell in VASP (128 atoms): 9,825 s on 60 vCPUs (Intel Xeon)."]}